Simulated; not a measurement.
{"formula": "CuFe(PO4)2", "space_group": "P2_1/m", "property": "relaxed structure and formation energy", "method": {"name": "r²SCAN+U (U = 3 eV on Cu and 2.5 eV on Fe)", "program": "dft", "known_error": "On oxides, oxysalts and halides of mono- and divalent Cu in our tests, each left out of the fit of its elements' energies, it missed measured formation enthalpies by 0.02 eV per atom on average. Its competing phases and elements may have used one too. Put on one zero, their energies agreed within 0.13 meV per atom in nine of ten, but about one magnetic run in fifty ended in another state."}, "notes": ["The hull is built from a list of measured and predicted phases of these elements, in the same method. Most of those were relaxed by a learned potential and then loosely by DFT, which in a few left the potential's cell as it was.", "The energies of the metals with a U, and of O₂, F₂ and Cl₂, each have a shift that is fitted to measured formation enthalpies.", "A label such as P1 counts that element's sites, in the structure's order.", "The formation energy is relative to Cu's fitted energy, Fe's fitted energy, black P (measured enthalpies usually start from red P or else from white P, which lies higher) and O₂'s fitted energy.", "Our list of phases has no other structure of this formula, so none was compared.", "Its gap is called direct or indirect in the zone of the magnetic cell, which is twice as large as the crystal's primitive cell and folds its bands.", "In our tests on oxides, the gap in r²SCAN with a U missed measured ones by 0.5 eV on average, and was about as often too wide as too narrow.", "r²SCAN+U can choose the wrong magnetic order, or give one to a crystal that really has none."], "caution": "Some of these results are doubtful; see the notes after them.", "values": {"formation_energy_eV_per_atom": -1.891, "energy_above_hull_meV_per_atom": 90, "band_gap_eV": 0.25, "gap_is_direct": true, "least_direct_gap_eV": 0.25, "density_g_per_cm3": 3.56, "volume_Å3_per_atom": 12.02, "magnetic_order": "antiferromagnetic", "kind_of_order_is_decided_in_this_method": true, "net_moment_μB_per_formula_unit": 0.0, "dimensions_of_bonding": 3, "is_polar": false, "nearest_neighbours_Å": {"P–O": 1.5, "Cu–O": 1.8, "Fe–O": 1.94}, "neighbours": {"Cu": "4 O (1 at 1.80, 1 at 1.83 and 2 at 1.85 Å) [CuO₄, with angles of 90, 94, 153 and 164°]", "Fe": "6 O at 1.94 to 2.20 Å [FeO₆ octahedron, uneven bonds, angles 63 to 121°]", "P1 and P2": "4 O at 1.50 to 1.57 Å", "O1, O3 and O6": "1 P at 1.50 to 1.53 Å and 1 Fe at 1.94 to 1.99 Å (P–O–Fe 128 to 142°)", "O2 and O4": "1 P at 1.53 to 1.56 Å and 1 Cu at 1.80 to 1.83 Å (P–O–Cu 122 to 131°)", "O5": "1 P at 1.57 Å, 1 Cu at 1.85 Å (P–O–Cu 129°) and 1 Fe at 2.20 Å"}, "shortest_distances_of_other_pairs_Å": {"Cu–Fe": 3.65}, "lowest_mixture_of_other_formulas": [{"formula": "CuFe2(P2O7)2", "space_group": "P2_1/c", "share_of_atoms": 0.438, "formation_energy_eV_per_atom": -2.174, "structure_is_from": "the Materials Project"}, {"formula": "Cu3Fe4(PO4)6", "space_group": "P-1", "share_of_atoms": 0.385, "formation_energy_eV_per_atom": -2.05, "structure_is_from": "OQMD"}, {"formula": "Cu3(PO4)2", "space_group": "P-1", "share_of_atoms": 0.135, "formation_energy_eV_per_atom": -1.772, "structure_is_from": "the Materials Project"}, {"formula": "O2", "share_of_atoms": 0.042}], "energy_above_that_mixture_meV_per_atom": 90}, "structure": {"cell": {"a": 4.921, "b": 5.89, "c": 10.001, "beta": 95.53}, "sites": [["Cu", "2e", 0.1466, 0.25, 0.1932], ["Fe", "2e", 0.444, 0.25, 0.7071], ["P", "2e", 0.6153, 0.25, 0.3996], ["P", "2e", 0.948, 0.25, 0.8932], ["O", "2e", 0.2446, 0.25, 0.8716], ["O", "2e", 0.2989, 0.25, 0.3646], ["O", "2e", 0.6514, 0.25, 0.5522], ["O", "2e", 0.9034, 0.25, 0.0429], ["O", "4f", 0.2279, 0.556, 0.1796], ["O", "4f", 0.2623, 0.5379, 0.6607]], "relaxed_in": "r²SCAN+U (U = 3 eV on Cu and 2.5 eV on Fe)", "before_relaxation": {"source": "a calculated one from the Materials Project", "space_group": "P2_1/m", "cell": {"a": 5.049, "b": 5.967, "c": 10.004, "beta": 93.64}, "sites": [["Cu", "2e", 0.1324, 0.25, 0.1962], ["Fe", "2e", 0.4591, 0.25, 0.7174], ["P", "2e", 0.5969, 0.25, 0.3957], ["P", "2e", 0.9416, 0.25, 0.8982], ["O", "2e", 0.2351, 0.25, 0.8761], ["O", "2e", 0.2864, 0.25, 0.3673], ["O", "2e", 0.6432, 0.25, 0.5491], ["O", "2e", 0.8899, 0.25, 0.0488], ["O", "4f", 0.2287, 0.556, 0.1735], ["O", "4f", 0.2841, 0.5395, 0.6683]]}}, "notes_on_the_results": {"notes": ["DFT reaches this structure both by itself and after a learned potential has taken the relaxation's first steps. No distortion of lower symmetry was looked for, except any that an order of spins or orbitals brings, so the crystal may be unstable against one.", "Through its 4 O, Cu shares corners with 2 Fe and 4 P. Through its 6 O, Fe shares an edge with 1 P, and corners with 2 Cu and 4 P. Through its 4 O, P1 shares corners with 1 Cu and 3 Fe. Through its 4 O, P2 shares an edge with 1 Fe, and corners with 3 Cu and 1 Fe.", "Occupations of the d shells' natural orbitals, out of 1 for each spin, with U = 3 eV on Cu and 2.5 eV on Fe: Cu, majority 0.99 × 3, 0.98, 0.63 and minority 0.99 × 3, 0.98, 0.60; Fe, majority 1.00, 0.99 × 4 and minority 0.24, 0.19, 0.12, 0.10, 0.07.", "The electrons with a U may settle in several states, and this is the lowest that a search found in this cell."]}, "run_times": {"relaxation_and_ground_state": ["The learned potential PET-OMat, first guess at the structure, which DFT may not use (24 atoms): 10 s on 4 vCPUs (AMD EPYC).", "r²SCAN+U single point, 3 runs (24 atoms, 36 k-points, spin-polarised): 21 to 33 s each on 4 vCPUs (AMD EPYC), summing to 79 s.", "r²SCAN+U single point, 36 runs (spin-polarised): from 10 s (48 atoms, 12 k-points, light settings) to 1.9 min (48 atoms, 189 k-points) on 16 vCPUs, summing to 22 min.", "r²SCAN+U search for the lowest filling of the orbitals, 2 runs (24 atoms, 12 k-points, spin-polarised, light settings): 79 to 86 s each on 4 vCPUs (AMD EPYC).", "r²SCAN+U search for the lowest filling of the orbitals (48 atoms, 6 k-points, spin-polarised, light settings): 16 s on 16 vCPUs (AMD EPYC).", "r²SCAN+U relaxation, 4 runs (spin-polarised): from 34 s (24 atoms, 48 k-points, 6 steps) to 91 s (48 atoms, 36 k-points, 6 steps) on 16 vCPUs (AMD EPYC), summing to 4.5 min.", "r²SCAN+U single point (24 atoms, 96 k-points, light settings): 20 s on 16 vCPUs (AMD EPYC).", "r²SCAN+U single point with band energies, 2 runs (48 atoms, 189 k-points, spin-polarised): 2.3 min (bands at 64 k-points) and 3.3 min (bands at 180 k-points) on 16 vCPUs (AMD EPYC).", "Together these used 8.9 vCPU-hours."]}}